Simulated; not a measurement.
{"formula": "Zr3CoZn", "space_group": "C2/m", "property": "Bader charges", "method": {"name": "r²SCAN, with Bader's analysis of the density", "program": "our DFT code", "known_error": "In our tests on over 100 crystals, our DFT code's and VASP's mean charges of an element differed by 0.01 e in the median, and by about 0.3 e at most, in perchlorates, where our DFT code's match a calculation with all the electrons."}, "notes": ["Sites are numbered by element in the order of the structure's list, and are given only where an element's atoms differ by 0.05 e or more.", "A Bader charge is not an oxidation state: in a salt it's usually smaller, and in an alloy it also counts how the atoms share the space.", "Our own script averages the atoms' charges, and gives any maximum of the density on a bond between two like atoms of a non-metal or metalloid to those atoms.", "Electrons between the atoms, as in an electride, count as an atom's unless the density has a maximum there.", "The remaining notes are on the crystal's structure and ground state.", "r²SCAN puts the magnetic metals Cr, Fe and Co too low in energy beside many of their compounds, so one that has been made can seem unstable, most of all where that element is among its competing phases."], "values": {"mean_charges_e": {"Zr": 1.03, "Co": -1.83, "Zn": -1.26}, "charges_of_unlike_sites_e": {"Zr1": 0.77, "Zr2": 1.12, "Zr3": 1.19}, "mean_basin_volumes_Å3": {"Zr": 17.9, "Co": 19.6, "Zn": 22.2}}, "structure": {"cell": {"a": 9.187, "b": 6.009, "c": 7.662, "beta": 115.5}, "sites": [["Zr", "4i", 0.0217, 0, 0.2316], ["Zr", "4i", 0.2964, 0, 0.6818], ["Zr", "4i", 0.3071, 0, 0.1193], ["Co", "4g", 0, 0.2971, 0], ["Zn", "4h", 0, 0.2962, 0.5]], "relaxed_in": "r²SCAN", "starting_structure": "a calculated one from the Alexandria database"}, "ground_state": {"method": "r²SCAN", "program": "our DFT code", "energy_above_hull_meV_per_atom": 114, "magnetic_order": "none"}, "run_times": {"this_property": ["Our DFT code, r²SCAN single point with Bader charges (10 atoms, 432 k-points): 12 s on 16 vCPUs (AMD EPYC)."]}}